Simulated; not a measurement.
{"formula": "TiCoSn", "space_group": "F-43m", "property": "relaxed structure and ground state", "method": {"name": "PBE+D3", "program": "dft", "in_general": "The crystal is relaxed with density functional theory in a plane-wave PAW code, using PBE+D3, with spin. That is PBE, a GGA functional, with the D3(BJ) correction for dispersion forces. DFT starts from a learned potential's guess (PET-MAD or PET-OMat) where that lies near the starting structure, and from the starting structure too where the guess goes far. A few collinear magnetic orders are tried wherever a moment survives, and the relaxation keeps the starting symmetry unless such an order lowers it. All this is at 0 K, for perfectly ordered crystals, without zero-point energy, spin–orbit coupling or a Hubbard U."}, "caution": "Some of these results are doubtful; see the notes after them.", "values": {"volume_Å3_per_atom": 16.98, "density_g_per_cm3": 7.35, "formation_energy_eV_per_atom": -0.33, "band_gap_eV": 0.0, "magnetic_order": "ferromagnetic", "net_spin_moment_μB_per_formula_unit": 0.77, "largest_atomic_spin_moment_μB": 0.31}, "structure": {"cell": {"a": 5.884}, "sites": [["Ti", "4a", 0, 0, 0], ["Co", "4c", 0.25, 0.25, 0.25], ["Sn", "4b", 0.5, 0.5, 0.5]], "relaxed_in": "PBE+D3", "starting_structure": "a calculated one from the Materials Project", "before_relaxation": {"space_group": "F-43m", "cell": {"a": 5.951}, "sites": [["Ti", "4a", 0, 0, 0], ["Co", "4c", 0.25, 0.25, 0.25], ["Sn", "4b", 0.5, 0.5, 0.5]]}}, "notes_on_the_results": {"notes": ["Relaxed TiCoSn: space group F-43m, 3 atoms in the primitive cell, 16.98 Å³ per atom, 7.35 g/cm³", "Neighbours: Ti has 4 Co at 2.55 Å and 6 Sn at 2.94 Å. Co has 4 Sn at 2.55 Å and 4 Ti at 2.55 Å. Sn has 4 Co at 2.55 Å and 6 Ti at 2.94 Å.", "Formation energy: −0.330 eV per atom, from ω-Ti (space group P6/mmm; PBE+D3 puts this form 15 meV per atom lower than hcp Ti), ferromagnetic hcp Co (space group P6_3/mmc) and white Sn (space group I4_1/amd; PBE+D3 puts this form 49 meV per atom lower than grey Sn).", "Magnetism: ferromagnetic, with a net moment of 0.77 μB per formula unit (μ₀M = 0.177 T). The moments within atomic spheres, whose radii are about 0.4 of each atom's shortest bond and so grow with it, are Ti 0.25, Co 0.31 μB. DFT often gives a metal weak moments that the real one lacks, so these may not be real.", "This is the lowest state found from six collinear starts. On the structure relaxed from parallel spins, rougher runs with fewer k-points give the states these energies in meV per Ti or Co atom: parallel, 0; no moments, +6.3. With each relaxed and with the full k-points, the best other state lies 4.0 meV per Ti or Co atom higher.", "Band gap (PBE+D3): none, so it is a metal. The density of states at the Fermi level, averaged over about 0.1 eV, is 1.65 per eV per atom. Its spin polarisation is 39%, in favour of the minority spin. It isn't a half-metal: the majority spin has a gap of 0.86 eV, but the Fermi level lies 0.12 eV below it."]}, "run_times": {"this_calculation": ["The learned potential PET-OMat, first guess at the structure, which DFT may not use (3 atoms): 9 s on 4 vCPUs (AMD EPYC).", "PBE+D3 single point, 8 runs: from 5 s (3 atoms, 6×6×6 k-mesh, spin-polarised) to 24 s (6 atoms, 432 k-points, spin-polarised, light settings) on 4 vCPUs (Intel Xeon), summing to 84 s.", "PBE+D3 relaxation, 3 runs (3 atoms): from 12 s (9×9×9 k-mesh, spin-polarised, 4 steps) to 26 s (16×16×16 k-mesh, spin-polarised, 3 steps) on 4 vCPUs (Intel Xeon), summing to 60 s.", "PBE+D3 single point with band energies, 2 runs (3 atoms, 16×16×16 k-mesh, spin-polarised): 21 s (bands at 19 k-points) and 23 s (bands at 145 k-points) on 4 vCPUs (Intel Xeon).", "s-dftd3, D3 dispersion energies at several volumes (3 atoms): 1 s on 4 vCPUs (AMD EPYC).", "Together these used 13 vCPU-minutes."]}}